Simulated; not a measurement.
{"formula": "Cu6GaO8Cl", "space_group": "Fm-3m", "property": "effective masses", "method": {"name": "r²SCAN without spin–orbit coupling or phonons, as the bare bands' conductivity masses, averaged over each edge's carriers at 300 K", "program": "The DFT code and BoltzTraP2 26.3.1", "known_error": "Our tests don't cover masses that fail their checks, or that are from a gap under 0.1 eV."}, "notes": ["The remaining notes are on the crystal's structure and ground state.", "r²SCAN can choose the wrong magnetic order, or give one to a crystal that really has none."], "caution": "Some of these results are doubtful; see the notes after them.", "values": {"electron_mass_mₑ": null, "hole_mass_mₑ": null}, "structure": {"cell": {"a": 8.971}, "sites": [["Cu", "24d", 0, 0.25, 0.25], ["Ga", "4a", 0, 0, 0], ["Cl", "4b", 0.5, 0.5, 0.5], ["O", "32f", 0.1389, 0.1389, 0.1389]], "relaxed_in": "r²SCAN", "starting_structure": "a calculated one, made by putting other elements into a structure from the Materials Project or the Crystallography Open Database and relaxing it with the learned potential PET-OMat"}, "ground_state": {"method": "r²SCAN", "program": "dft", "energy_above_hull_meV_per_atom": 0, "magnetic_order": "antiferromagnetic"}, "notes_on_the_results": {"notes": ["Carrier masses, by BoltzTraP2 on the DFT code's bands in r²SCAN without spin–orbit coupling, whose gap is 0.10 eV. They are averaged over the carriers in all of a band edge's valleys at 300 K, with one relaxation time, and over magnetic domains. The figures in these notes are only a guide, and aren't given as values.", "Electrons: 1.43 mₑ in all directions. Their density-of-states mass, with all bands and valleys, is 1.71 mₑ. At the edge's own wavevector, the next band of its spin lies 0.59 eV higher. Among the states within 0.1 eV of the edge, that vertical distance falls to about 0.22 eV.", "Holes: 4.52 mₑ in all directions. Their density-of-states mass, with all bands and valleys, is 9.09 mₑ. At the edge's own wavevector, the next band of its spin lies 0.20 eV lower. Among the states within 0.1 eV of the edge, that vertical distance falls to about 0.05 eV.", "The magnetic cell is twice as large as the crystal's primitive cell. That folds the bands, so the next band can be the same one, brought from another wavevector.", "With a gap under 0.1 eV the masses are unsure, since a slight error in the levels could close it, or change a light mass greatly.", "The remaining notes are on the crystal's structure and ground state.", "In its magnetic order, a distortion strains the crystal by up to 1.4% and shifts atoms by up to 0.08 Å, which is averaged out in the structure that is given.", "Without a U, the gap in r²SCAN of a compound with moments on an open d shell can be several times too narrow."]}, "run_times": {"this_property": ["r²SCAN single point with band energies, 9 runs (32 atoms, 256 k-points, spin-polarised): from 72 s (bands at 1 k-point) to 4.6 min (bands at 160 k-points) on 16 vCPUs (AMD EPYC), summing to 26 min.", "BoltzTraP2, band interpolation and Boltzmann transport (32 atoms, 12 bands, 559 irreducible k-points): 23 s on 4 vCPUs (Intel Xeon).", "Together these used 6.8 vCPU-hours."]}}